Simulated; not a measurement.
{"formula": "Ca3Cu2Au4", "space_group": "C2/m", "property": "Bader charges", "method": {"name": "r²SCAN, with Bader's analysis of the density", "program": "our DFT code", "known_error": "In our tests on over 100 crystals, our DFT code's and VASP's mean charges of an element differed by 0.01 e in the median, and by about 0.3 e at most, in perchlorates, where our DFT code's match a calculation with all the electrons."}, "notes": ["A Bader charge is not an oxidation state: in a salt it's usually smaller, and in an alloy it also counts how the atoms share the space.", "Our own script averages the atoms' charges, and gives any maximum of the density on a bond between two like atoms of a non-metal or metalloid to those atoms.", "Electrons between the atoms, as in an electride, count as an atom's unless the density has a maximum there.", "The values leave out spin–orbit coupling."], "values": {"mean_charges_e": {"Ca": 1.44, "Cu": -0.12, "Au": -1.02}, "mean_basin_volumes_Å3": {"Ca": 13.8, "Cu": 17.0, "Au": 28.9}}, "structure": {"cell": {"a": 10.47, "b": 4.563, "c": 8.572, "beta": 111.32}, "sites": [["Ca", "2a", 0, 0, 0], ["Ca", "4i", 0.3581, 0, 0.3128], ["Cu", "4i", 0.3375, 0, 0.6633], ["Au", "4i", 0.0883, 0, 0.4069], ["Au", "4i", 0.2824, 0, 0.928]], "relaxed_in": "r²SCAN", "starting_structure": "a calculated one from the Alexandria database"}, "ground_state": {"method": "r²SCAN", "program": "our DFT code", "energy_above_hull_meV_per_atom": 45, "magnetic_order": "none"}, "run_times": {"this_property": ["Our DFT code, r²SCAN single point with Bader charges (9 atoms, 480 k-points): 17 s on 16 vCPUs (AMD EPYC)."]}}